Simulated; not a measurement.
{"formula": "YIn", "space_group": "Pm-3m", "property": "phonon-limited electrical resistivity", "method": {"name": "Harmonic phonons and their coupling to the electrons by linear response in r²SCAN, without spin–orbit coupling, and then the Boltzmann equation, whose result our own script scales to the converged plasma energy", "program": "dft", "known_error": "In our tests it gave 0.35 to 1.6 times the measured resistivities of 37 compounds, and typically 0.85 times."}, "notes": ["The mesh of phonons stands for a supercell 16 Å wide. The electrons' smearing of 0.4 eV, with which the phonons were calculated, can hide a weak charge-density wave. For the sums over the Fermi surface, the phonons and their coupling were interpolated onto a much denser mesh.", "The wire is a square one along an edge of the cubic cell, whose walls scatter every electron diffusely. Wires in other directions may differ: in our two tests on cubic metals, they gave up to 7% more in NiAl, and about twice as much in ReO₃.", "In our tests on 20 superconductors, λ in r²SCAN was typically 1.5 times the value inferred from experiment.", "The remaining notes are on the crystal's structure and ground state.", "A real form can lie above another if it is made at high pressure or temperature. DFT can also misrank two forms, as r²SCAN puts rutile above anatase, and hcp Co above bcc."], "structure": {"cell": {"a": 3.754}, "sites": [["Y", "1a", 0, 0, 0], ["In", "1b", 0.5, 0.5, 0.5]], "relaxed_in": "r²SCAN", "starting_structure": "a measured one from the Crystallography Open Database"}, "values": {"resistivity_300K_microohm_cm": 28, "resistivity_rise_300K_percent_per_K": 0.34, "resistivity_77K_microohm_cm": 5.9, "resistivity_of_8nm_wire_along_best_of_three_axes_300K_microohm_cm": 53, "current_weighted_mean_free_path_300K_nm": 8.7, "drude_lifetime_300K_fs": 12, "electronic_thermal_conductivity_by_wiedemann_franz_300K_W_per_m_K": 26, "plasma_energy_eV": 3.7, "root_mean_square_fermi_speed_1e6_m_per_s": 0.56, "states_of_both_spins_at_fermi_level_per_eV_per_atom": 0.45, "electron_phonon_coupling_lambda": 0.26, "transport_electron_phonon_coupling": 0.37, "phonon_energy_below_which_half_of_the_transport_coupling_lies_meV": 8.7, "phonon_energy_below_which_half_of_the_resistivity_at_77K_lies_meV": 7.3}, "ground_state": {"method": "r²SCAN", "program": "dft", "energy_above_hull_meV_per_atom": 17, "magnetic_order": "none"}, "notes_on_the_results": {"notes": ["In μΩ cm, the resistivity is 1207 times the transport coupling, λ_tr, over the square of the plasma energy in eV, times 0.98 for how fully 300 K excites the phonons, and times 0.90 for the rest: the current favours the states that scatter least, and the bands change within kT of the Fermi level. The rise with temperature and the value at 77 K are by Ziman's formula, which at 77 K lay 10 to 80% above the full Boltzmann equation in our tests.", "The mean free path isn't scaled to the converged plasma energy, and its convergence with the mesh for the Fermi surface wasn't checked. With an eighth of the points on the mesh for the Fermi surface, the resistivity comes out 1% higher, and the wire's differs by 1%. The full mesh's density of states is within 3% of the converged one. The phonons' own mesh wasn't refined. At q = (0.5, 0, 0) and q = (0.5, 0.5, 0) in the reciprocal axes of the cell that is given, where a distortion would double the primitive cell, the phonons are merely interpolated, so an instability there could be missed.", "The remaining notes are on the crystal's structure and ground state.", "The crystal lies 17 meV per atom above another structure of this formula, one built by analogy with a form of YAl, in space group Cmcm."]}, "run_times": {"this_property": ["r²SCAN single point (2 atoms, 256 k-points): 4 s on 4 vCPUs (AMD EPYC).", "r²SCAN relaxation, 2 runs (2 atoms, 3 steps): 7 s (13×13×13 k-mesh) and 8 s (4,000 k-points) on 4 vCPUs (AMD EPYC).", "r²SCAN DFPT electron–phonon coupling with its ground state, Boltzmann resistivity and Eliashberg equations (2 atoms, 1,458 k-points, 54-point q-mesh, 21,296-point fine k- and q-mesh): 2.8 min on 16 vCPUs (AMD EPYC).", "Together these used 47 vCPU-minutes."]}}